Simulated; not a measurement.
{"formula": "SrAcON", "space_group": "P4/mmm", "property": "band gap", "method": {"name": "HSE06, without phonons or spin–orbit coupling, but for the values that name the coupling", "program": "dft", "known_error": "In our tests on 27 semiconductors to which it gave under 1 eV, HSE06 missed the measured gap by 0.2 eV on average."}, "notes": ["The change that spin–orbit coupling makes to the gap is from HSE06 made self-consistent with it.", "The gap with the coupling is the one to compare with measurement.", "In our tests on 16 gaps under 4 eV, HSE06 with the coupling was 0.2 eV narrower than measured on average, and it can be 1 eV narrower in an ionic crystal."], "values": {"band_gap_eV": 0.95, "gap_type": "indirect", "valence_top_at": "M", "conduction_bottom_at": "Γ", "least_direct_gap_eV": 1.13, "least_direct_gap_at": "M", "band_gap_with_spin_orbit_eV": 0.56, "least_direct_gap_with_spin_orbit_eV": 0.7}, "structure": {"cell": {"a": 3.817, "c": 5.326}, "sites": [["Sr", "1a", 0, 0, 0], ["Ac", "1d", 0.5, 0.5, 0.5], ["O", "1c", 0.5, 0.5, 0], ["N", "1b", 0, 0, 0.5]], "relaxed_in": "r²SCAN", "starting_structure": "a calculated one from the Open Quantum Materials Database"}, "ground_state": {"method": "r²SCAN", "program": "dft", "energy_above_hull_meV_per_atom": 32, "band_gap_eV": 0.34, "band_gap_with_spin_orbit_eV": 0.0, "magnetic_order": "none"}, "run_times": {"this_property": ["HSE06 single point with band energies (4 atoms, 245 k-points, bands at 2 k-points): 24 s on 16 vCPUs (Intel Xeon).", "HSE06+SOC single point with band energies, 2 runs (4 atoms, 245 k-points): 94 min (bands at 1 k-point) and 1.8 h (bands at 5 k-points) on 32 vCPUs (Intel Xeon).", "Together these used 107 vCPU-hours."]}}